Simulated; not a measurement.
{"formula": "TaV3Ga2", "space_group": "C2/m", "property": "optical response and colour of a metal", "method": {"name": "r²SCAN", "program": "dft", "known_error": "In our tests on 21 metals, its reflectance near 633 nm missed the measured one by 4 percentage points in the median, but by 19 to 28 in copper, TiN and AuAl₂, and in an earlier test by 38 in VN."}, "notes": ["The spectrum is that of independent particles, without local fields or spin–orbit coupling. The free electrons' damping isn't calculated, but taken as 0.1 eV. The transitions between bands are smeared by 0.1 eV, and their lifetimes, which would smooth peaks and dips, are left out.", "A reflectance is a flat surface's at normal incidence, and the colour is that of its mirror reflection in daylight. They and ε are means over polarisations. The film is free-standing and has that mean ε, and the sunlight is AM1.5G. The sphere is far smaller than the wavelength, and a value for a range is a mean over photon energy.", "The lowest plasmon is taken as the first energy at which ε₁ rises through zero with an ε₂ under 2, or under 5 if that zero is sharp. The strongest peak of energy loss can lie far higher. Over 8 eV ε₁ often grazes zero, so the plasmon can be many eV wide, and another zero could have counted. Its energy hasn't been tested against measurement."], "structure": {"cell": {"a": 12.621, "b": 4.252, "c": 8.797, "beta": 132.26}, "sites": [["Ta", "4i", 0.0884, 0, 0.4624], ["V", "4i", 0.0788, 0, 0.9395], ["V", "4i", 0.2607, 0, 0.8689], ["V", "4i", 0.4246, 0, 0.7992], ["Ga", "4i", 0.2277, 0, 0.3293], ["Ga", "4i", 0.3986, 0, 0.2587]], "relaxed_in": "r²SCAN", "starting_structure": "a calculated one from the Alexandria database"}, "values": {"unscreened_plasma_energy_of_free_electrons_eV": 2.31, "least_unscreened_plasma_energy_over_polarisations_eV": 2.23, "polarisation_of_plasmon_and_onset": "none, as they are those of the mean ε", "lowest_plasmon_eV": 19.1, "interband_onset_eV": null, "reflectance_percent": {"450 nm": 53, "550 nm": 54, "633 nm": 54, "650 nm": 54}, "permittivity_at_633_nm": {"ε1": 4.6, "ε2": 24}, "interband_ε2": {"0.5 eV": 76, "0.75 eV": 48, "1 eV": 42, "1.25 eV": 37, "1.5 eV": 31, "2 eV": 24, "3 eV": 20, "5 eV": 11}, "colour_CIELAB": {"L*": 78, "a*": 0, "b*": 1, "C*": 1}, "sunlight_absorbed_by_an_opaque_piece_percent": 42, "daylight_through_a_10_nm_film_percent": 19, "width_of_hyperbolic_range_eV": 0.0, "absorption_of_a_small_sphere_in_water_um2_per_um3": {"400 to 700 nm": 11, "700 to 1350 nm": 4.1}, "mean_interband_ε2_from_800_to_2500_nm": 44}, "ground_state": {"method": "r²SCAN", "program": "dft", "energy_above_hull_meV_per_atom": 129, "magnetic_order": "none"}, "notes_on_the_results": {"notes": ["The free electrons' plasma energy is 2.31 eV (2.4 at 21° from c, 2.3 along b and 2.2 at 64° from a). The mean ε₁ first rises through zero at 0.59 eV, but with an ε₂ of 65 that is too damped to count as a plasmon. The lowest zero that is sharp, or has little loss, is the plasmon at 19.10 eV.", "The mean ε₂ of the transitions between bands is already over 1 at 0.3 eV, the lowest energy that is looked at, so no onset is given. A clear window, in which it stays under 1 just above the plasmon, is looked for only where the plasmon lies under 5 eV.", "At 633 nm, depending on the polarisation, the reflectance runs from 51 to 58%, a contrast of 7 points.", "The absorption of a small sphere of it in water has no strong, clear peak between 0.5 and 5 eV, but rises to 47 μm² per μm³ by 5 eV. The sphere's plasmon needs ε₁ near −3.5 and a small ε₂.", "From 2.96 eV to 3.49 eV, ε₁ is negative for one polarisation and positive for another, and that is the widest of several such stretches. But to count as hyperbolic it has to be larger in size than ε₂ in both, and no such range is 0.05 eV wide. Within that stretch it comes nearest at 3.21 eV, where ε is −0.82 + 20i at 9° from a and 0.79 + 20i nearly perpendicular to the ab plane."]}, "run_times": {"this_property": ["r²SCAN single point with independent-particle optics (12 atoms, 375 k-points, 173 bands, k·p interpolation between the k-points): 50 s on 16 vCPUs (AMD EPYC)."]}}